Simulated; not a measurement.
{"formula": "Sr2CoRu3Si4", "space_group": "P-4m2", "property": "orbital make-up of the electronic states", "method": {"name": "r²SCAN, with Löwdin's projections of the states", "program": "our DFT code", "known_error": "In our tests on 61 crystals, our DFT code and VASP agreed within 0.05 eV on a centre and 1 point on a share nine times in ten, but another choice of orbitals often changes a share by 10 to 60% of itself, and typically moves a centre by 0.1 eV, or by 0.3 for an early metal's d and 0.7 for a metal's p."}, "notes": ["Our DFT code projects the states on free atoms' orbitals, made orthogonal by Löwdin's method, and our own script averages over energy, so counts and shares are approximate.", "A shell's centre is the mean energy of the middle 80% of its filled states, over all its element's atoms, and its marks are the means around their 10% and 90% points. Its count includes its share of the bonds, so a formally empty shell has one too.", "Energies are from the Fermi level, and states are counted down to −12 eV, or −17 for Si 3p. A shell may have gaps between its marks, so its centre is a mean and needn't be a level. Weight in a distant band can pull a mark far out, and the centre too.", "Densities of states are of both spins, and are converged to about 5%, except beside narrow peaks and in dips. Those at the Fermi level are averaged over about 0.1 eV, so beside a steep edge they take in its tail.", "The rest of the states lies in shells that aren't named, such as most elements' outer s, or in no orbital, as between the atoms. Most metals' empty p shells aren't projected on, so their neighbours' counts and shares take in part of that weight.", "The empty d shell of Sr is projected on for the shares, and not for the counts.", "The d shell of Sr is wide enough to take in part of the neighbours' states, so its weight at the Fermi level can be too high.", "The remaining notes are on the crystal's structure and ground state.", "r²SCAN puts the magnetic metals Cr, Fe and Co too low in energy beside many of their compounds, so one that has been made can seem unstable, most of all where that element is among its competing phases."], "values": {"filled_shells": {"Co 3d": {"electrons_per_atom": 8.1, "centre_eV": -1.65, "lower_mark_eV": -3.2, "upper_mark_eV": -0.8}, "Ru 4d": {"electrons_per_atom": 7.7, "centre_eV": -2.51, "lower_mark_eV": -5.0, "upper_mark_eV": -0.8}, "Si 3p": {"electrons_per_atom": 2.9, "centre_eV": -3.2, "lower_mark_eV": -5.0, "upper_mark_eV": -1.2}}, "states_at_the_fermi_level_per_eV_per_atom": 0.56, "mean_states_per_eV_per_atom_in_ranges_from_the_fermi_level": {"−1.5 to 0 eV": 0.88, "−0.3 to 0 eV": 0.45, "0 to 0.3 eV": 0.45, "0 to 1.5 eV": 0.44}, "shares_at_the_fermi_level_percent": {"Ru 4d": 38, "Si 3p": 22, "Sr 4d": 19, "Co 3d": 11, "the rest": 11}, "states_at_the_fermi_level_per_eV_per_atom_of_its_element": {"Sr 4d": 0.52, "Co 3d": 0.6, "Ru 4d": 0.7, "Si 3p": 0.31}}, "structure": {"cell": {"a": 4.159, "c": 10.339}, "sites": [["Sr", "2g", 0, 0.5, 0.2485], ["Co", "1a", 0, 0, 0], ["Ru", "1b", 0.5, 0.5, 0], ["Ru", "1c", 0.5, 0.5, 0.5], ["Ru", "1d", 0, 0, 0.5], ["Si", "2g", 0, 0.5, 0.605], ["Si", "2g", 0, 0.5, 0.8971]], "relaxed_in": "r²SCAN", "starting_structure": "a calculated one, made by putting other elements into a structure from the Materials Project or the Crystallography Open Database and relaxing it with the learned potential PET-OMat"}, "ground_state": {"method": "r²SCAN", "program": "our DFT code", "energy_above_hull_meV_per_atom": 34, "magnetic_order": "none"}, "notes_on_the_results": {"notes": ["Within 1.5 eV of the Fermi level the density of states, per eV and atom and averaged over about 0.1 eV, is highest (1.46) at −1.35 eV. Within 1.5 eV of the Fermi level it is lowest (0.34) at +0.45 eV."]}, "run_times": {"this_property": ["Our DFT code, r²SCAN single point with density of states, 2 runs (10 atoms, 324 k-points, 1,792-point k-mesh for the density of states): 23 to 30 s each on 16 vCPUs (AMD EPYC).", "Of these, the runs added for the analysis of the shells (methods run: r²SCAN) used 8.0 vCPU-minutes.", "Of these, the runs added for the analysis of the Fermi level (methods run: r²SCAN) used 6.1 vCPU-minutes.", "A calculation may also rest on runs that weren't added for it."]}}